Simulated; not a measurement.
{"material": "amorphous SiO₂/largely crystalline HfO₂ with an oxide layer of 75% Tb and 25% Mg", "family": "dipole layers between amorphous silica and largely crystalline hafnia", "design": {"dopant": "Tb", "codopant": "Mg", "share": 25}, "added_cations_1e14_per_cm2": {"Mg": 1.81, "Tb": 5.44}, "method": "Learned potentials made this structure. NEP89 quenched the two films, and PET-MAD relaxed them, and then, with every mass set to 25 u, melted the middle of the stack at 5000 K, held it at 3200 K for 4.5 ps, cooled it to 1400 K in 9 ps and then to 100 K, and relaxed it. r²SCAN in our DFT code at 500 eV (PAW, Γ point, dipole correction) then relaxed it for up to 12 steps, towards 0.12 eV/Å. Atoms tagged 0 stayed where the potentials put them, and those tagged 2 moved as one body. The undoped stacks' and crystalline oxides' values were calculated beforehand in our DFT code, with the same PAW files. A threshold shift is the vacuum step of a blank, which is the same stack with a layer of HfO₂, less this stack's. The learned potential is poor for open 4f shells, so it melted Y in place of Tb, and only the DFT relaxation tells the two apart. There Tb is trivalent, with its 4f electrons held in the core, so their levels are left out of the gap.", "check_against_measurements": "This method missed its check: for six elements, differences between mean shifts were 0.32 V off, where 0.25 was allowed and predicting no change gives 0.44. That supports a large change's direction, and not its size. The other quantities are unchecked. No measured shift was compared for Tb.", "limits": "There is no silicon channel, gate metal or fixed charge, and the layer was put at the interface by hand. The potentials have no explicit long-range electrostatics. PET-MAD's energies favour large dipoles more than r²SCAN's do, so it probably exaggerates differences between layers. The slab's free faces can set its gap. The melt's height is fixed by an assumed volume for each oxide, which the added thickness mostly repeats.", "note": "This is one small glass. Its step scatters from glass to glass by 0.6 to 1.2 V, depending on the layer, so only the mean of many is a prediction. A state's shares are as our DFT code divides it among the atoms, and another division would give other shares.", "caution": "Some of these results are doubtful; see the notes after them.", "zero_of_the_shifts": "The blank only adds HfO₂ to HfO₂, which should shift nothing, yet its vacuum step lies 0.26 ± 0.05 V from that of the stack with no layer, for an unknown cause. So the zero of these shifts is unsure by about that much, and those from the blank were mostly more negative than the measured ones.", "threshold_shift_of_all_cells_V": {"mean": -0.389, "standard_error": 0.071, "cells": 128, "mean_from_the_stack_with_no_layer": -0.124}, "r2SCAN": {"vacuum_step_hafnia_less_silica_eV": -1.185, "slab_gap_eV": 4.16, "highest_filled_state_shares": {"O": 0.95, "Si": 0.03, "Hf": 0.0, "Tb": 0.02, "Mg": 0.0}, "lowest_empty_state_shares": {"O": 0.43, "Si": 0.0, "Hf": 0.52, "Tb": 0.05, "Mg": 0.0}, "threshold_shift_V": -0.365, "largest_force_left_eV_per_angstrom": 0.293, "dopants": {"Mg": {"effective_coordination_number": 3.94, "oxygen_bond_angstrom": 2.016, "share_of_its_oxygens_on_Si": 0.83, "share_of_its_oxygens_on_Hf": 0.17}, "Tb": {"effective_coordination_number": 5.06, "oxygen_bond_angstrom": 2.294, "share_of_its_oxygens_on_Si": 0.43, "share_of_its_oxygens_on_Hf": 0.57}}, "Si_O_Si_bridges": 40, "oxygens_on_one_Si": 16, "O_O_bonds": 0}, "structure_from_the_learned_potentials": {"cell_angstrom": [10.5, 10.5, 29.0], "elements": "O O Si O O O O O O O Si O O O Si Si O O Si Si O O Si Si O O Si O Si Si O Si Si Si Si Si O Si Si O Si O Si O O O O O Si O O O O O O Si O O O O O O O Si O O Si O O O O O Hf O O Hf O O O O O Hf Hf Hf O Hf O O O O Hf O O O Hf O O Hf Hf O O O O O O O Hf O O O Hf Hf Hf O O O O O O O O Hf O O O Hf Hf Hf O Hf O Hf O O Hf O O O O Hf Hf Hf O O Tb O O O O O Mg Tb O Tb O Tb O O O Mg Tb Tb O", "tags": "0101110100101101000010010111110001110000000001010000111101111101111110002112122122111122222122111122112112122111211221212211211212222112112212211111111111111111111", "positions_angstrom": [[8.918, 8.432, 8.387], [4.648, 8.446, 12.308], [9.775, 1.052, 7.154], [8.042, 10.167, 10.086], [0.238, 9.495, 10.081], [5.984, 0.475, 11.414], [4.837, 8.443, 7.985], [10.101, 3.187, 14.089], [6.283, 1.078, 8.601], [0.777, 1.049, 6.566], [8.072, 1.517, 16.482], [5.702, 6.305, 5.557], [1.334, 7.174, 10.593], [4.979, 6.824, 10.039], [7.134, 6.383, 6.429], [1.608, 8.751, 10.542], [3.78, 4.45, 5.302], [2.109, 9.531, 5.442], [1.842, 8.138, 6.283], [5.511, 2.351, 7.956], [2.757, 4.363, 14.667], [2.535, 3.349, 7.256], [4.111, 5.93, 5.953], [8.354, 3.571, 10.489], [6.579, 3.515, 7.733], [7.623, 9.1, 14.01], [2.06, 2.128, 11.487], [4.794, 4.017, 11.331], [2.793, 2.94, 15.445], [9.413, 9.86, 9.288], [4.159, 5.885, 7.577], [8.142, 3.76, 7.455], [2.794, 3.078, 8.825], [8.897, 10.098, 14.29], [3.284, 4.61, 11.117], [9.919, 2.203, 12.828], [8.94, 2.442, 6.854], [2.239, 0.499, 6.14], [9.228, 8.556, 6.797], [8.087, 7.658, 6.027], [5.133, 6.892, 8.42], [8.111, 5.044, 6.43], [3.501, 2.99, 5.991], [4.367, 2.756, 9.024], [4.866, 2.257, 6.481], [0.802, 1.498, 12.288], [2.849, 6.98, 5.634], [7.436, 4.665, 11.251], [3.508, 9.333, 8.315], [3.264, 0.193, 7.421], [6.653, 6.576, 7.972], [2.259, 8.384, 7.852], [1.728, 9.038, 12.143], [2.193, 3.721, 11.924], [3.328, 1.337, 12.064], [4.751, 7.023, 11.652], [0.204, 7.961, 6.34], [2.769, 4.556, 9.593], [7.446, 2.272, 10.432], [5.851, 6.157, 12.49], [3.357, 6.077, 11.888], [8.684, 0.188, 15.793], [8.663, 4.085, 8.966], [6.882, 0.812, 10.129], [3.006, 9.426, 9.875], [9.533, 3.148, 11.527], [6.11, 4.586, 12.168], [1.949, 2.107, 9.828], [8.993, 0.886, 13.233], [9.102, 10.183, 6.545], [2.8, 1.732, 5.209], [9.939, 0.973, 8.774], [10.346, 8.138, 23.364], [5.418, 5.972, 15.543], [6.462, 4.087, 17.549], [6.846, 2.89, 23.367], [1.629, 5.195, 20.086], [1.599, 4.184, 23.739], [3.346, 1.415, 21.977], [8.441, 8.628, 19.245], [10.344, 9.39, 21.781], [3.346, 2.889, 23.365], [6.772, 4.738, 19.353], [10.154, 9.749, 19.538], [4.351, 2.883, 16.039], [10.135, 4.015, 19.618], [8.596, 1.745, 23.791], [3.346, 6.666, 21.979], [6.847, 6.665, 21.979], [8.594, 9.434, 23.739], [8.596, 5.553, 22.266], [9.186, 7.585, 16.621], [10.347, 6.668, 21.975], [1.595, 1.743, 23.789], [9.15, 6.895, 18.532], [3.249, 0.196, 17.562], [5.065, 5.527, 20.15], [1.481, 1.496, 17.804], [3.346, 8.139, 23.366], [5.096, 1.743, 23.79], [0.272, 6.108, 14.81], [0.415, 7.758, 19.289], [10.345, 1.416, 21.978], [5.34, 0.16, 20.014], [8.614, 0.482, 20.194], [5.096, 6.993, 23.791], [2.285, 6.886, 18.957], [6.845, 9.389, 21.782], [10.345, 4.14, 21.784], [8.653, 5.593, 20.109], [6.984, 1.612, 19.672], [9.864, 4.293, 15.745], [6.847, 8.138, 23.366], [10.072, 5.08, 17.854], [9.192, 2.63, 16.727], [5.092, 4.184, 23.74], [8.592, 4.185, 23.741], [2.947, 2.18, 19.124], [6.846, 1.416, 21.979], [6.853, 2.035, 15.533], [8.598, 6.993, 23.791], [5.096, 0.303, 22.266], [3.726, 8.294, 19.223], [1.552, 0.002, 20.13], [3.346, 4.139, 21.781], [3.626, 3.962, 19.617], [6.213, 4.047, 15.624], [1.595, 0.303, 22.264], [3.31, 5.321, 18.076], [5.096, 5.553, 22.267], [5.095, 9.433, 23.739], [8.594, 0.304, 22.266], [6.846, 4.138, 21.783], [1.552, 3.1, 16.56], [3.417, 10.276, 19.485], [1.594, 9.434, 23.737], [0.328, 2.323, 19.144], [5.476, 3.015, 19.715], [3.346, 9.388, 21.782], [10.346, 2.889, 23.367], [0.472, 7.863, 15.692], [1.595, 5.554, 22.267], [1.595, 6.993, 23.791], [2.318, 7.869, 14.545], [1.411, 6.901, 12.746], [7.153, 1.022, 17.78], [4.966, 0.219, 14.089], [6.088, 3.566, 13.421], [7.082, 6.604, 18.238], [10.293, 9.237, 14.361], [6.087, 9.622, 12.863], [6.227, 8.468, 19.112], [2.551, 1.41, 14.938], [3.282, 6.074, 15.84], [8.055, 4.99, 15.428], [7.039, 7.459, 15.888], [5.953, 8.982, 17.015], [8.218, 3.185, 19.601], [0.286, 10.352, 17.765], [5.142, 1.814, 12.674], [2.836, 10.202, 13.571], [5.109, 0.638, 16.228], [1.831, 7.307, 17.089]]}, "structure_after_r2SCAN": {"cell_angstrom": [10.5, 10.5, 29.0], "elements": "O O Si O O O O O O O Si O O O Si Si O O Si Si O O Si Si O O Si O Si Si O Si Si Si Si Si O Si Si O Si O Si O O O O O Si O O O O O O Si O O O O O O O Si O O Si O O O O O Hf O O Hf O O O O O Hf Hf Hf O Hf O O O O Hf O O O Hf O O Hf Hf O O O O O O O Hf O O O Hf Hf Hf O O O O O O O O Hf O O O Hf Hf Hf O Hf O Hf O O Hf O O O O Hf Hf Hf O O Tb O O O O O Mg Tb O Tb O Tb O O O Mg Tb Tb O", "tags": "0101110100101101000010010111110001110000000001010000111101111101111110002112122122111122222122111122112112122111211221212211211212222112112212211111111111111111111", "positions_angstrom": [[8.918, 8.432, 8.387], [4.777, 8.508, 12.24], [9.775, 1.052, 7.154], [8.027, 10.144, 10.08], [0.244, 9.468, 10.058], [6.012, 0.655, 11.414], [4.837, 8.443, 7.985], [10.199, 3.652, 13.948], [6.283, 1.078, 8.601], [0.777, 1.049, 6.566], [7.968, 2.092, 16.44], [5.702, 6.305, 5.557], [1.413, 7.187, 10.656], [5.054, 6.834, 10.014], [7.134, 6.383, 6.429], [1.629, 8.767, 10.557], [3.78, 4.45, 5.302], [2.109, 9.531, 5.442], [1.842, 8.138, 6.283], [5.511, 2.351, 7.956], [2.497, 5.149, 14.298], [2.535, 3.349, 7.256], [4.111, 5.93, 5.953], [8.49, 3.576, 10.475], [6.579, 3.515, 7.733], [7.741, 9.544, 13.928], [2.126, 2.208, 11.441], [4.965, 4.113, 11.155], [2.792, 3.761, 15.126], [9.413, 9.853, 9.289], [4.159, 5.885, 7.577], [8.142, 3.76, 7.455], [2.794, 3.078, 8.825], [8.927, 10.628, 14.274], [3.435, 4.684, 11.024], [10.059, 2.547, 12.799], [8.94, 2.442, 6.854], [2.239, 0.499, 6.14], [9.228, 8.556, 6.797], [8.087, 7.658, 6.027], [5.133, 6.892, 8.42], [8.111, 5.044, 6.43], [3.501, 2.99, 5.991], [4.367, 2.756, 9.024], [4.866, 2.257, 6.481], [0.941, 1.698, 12.444], [2.849, 6.98, 5.634], [7.604, 4.611, 11.338], [3.508, 9.333, 8.315], [3.264, 0.193, 7.421], [6.653, 6.576, 7.972], [2.259, 8.384, 7.852], [1.747, 9.156, 12.126], [2.43, 3.754, 11.895], [3.36, 1.305, 11.882], [4.886, 7.085, 11.614], [0.204, 7.961, 6.34], [2.805, 4.582, 9.55], [7.678, 2.224, 10.408], [6.028, 6.242, 12.401], [3.521, 6.119, 11.829], [8.482, 0.735, 15.72], [8.663, 4.085, 8.966], [6.931, 0.853, 10.121], [3.011, 9.44, 9.863], [9.812, 3.29, 11.36], [6.202, 4.659, 12.112], [1.882, 2.162, 9.81], [8.997, 1.365, 13.192], [9.102, 10.183, 6.545], [2.8, 1.732, 5.209], [9.939, 0.973, 8.774], [10.359, 9.072, 23.237], [5.501, 6.693, 15.4], [6.55, 4.886, 17.427], [6.859, 3.824, 23.24], [1.601, 6.123, 19.981], [1.612, 5.117, 23.611], [3.359, 2.348, 21.85], [8.452, 9.487, 19.059], [10.357, 10.323, 21.654], [3.359, 3.822, 23.238], [6.792, 5.613, 19.226], [10.146, 10.591, 19.436], [4.174, 4.231, 15.924], [10.131, 4.924, 19.512], [8.609, 2.678, 23.664], [3.359, 7.599, 21.852], [6.86, 7.598, 21.851], [8.607, 10.367, 23.612], [8.609, 6.486, 22.139], [9.182, 8.294, 16.438], [10.36, 7.601, 21.848], [1.608, 2.676, 23.662], [9.166, 7.741, 18.364], [3.141, 0.978, 17.425], [5.093, 6.421, 20.03], [1.474, 2.325, 17.709], [3.359, 9.072, 23.239], [5.108, 2.676, 23.663], [0.141, 6.608, 14.648], [0.423, 8.624, 19.124], [10.358, 2.35, 21.851], [5.328, 1.059, 19.909], [8.646, 1.362, 20.092], [5.11, 7.926, 23.664], [2.294, 7.741, 18.837], [6.858, 10.322, 21.655], [10.358, 5.073, 21.657], [8.658, 6.51, 19.98], [7.01, 2.485, 19.57], [9.849, 4.814, 15.577], [6.86, 9.071, 23.238], [10.013, 5.852, 17.684], [9.122, 3.196, 16.569], [5.105, 5.117, 23.612], [8.605, 5.118, 23.614], [3.037, 2.985, 18.984], [6.859, 2.349, 21.852], [6.659, 2.634, 15.616], [8.611, 7.926, 23.664], [5.109, 1.236, 22.139], [3.703, 9.176, 19.093], [1.544, 0.921, 19.993], [3.359, 5.072, 21.654], [3.663, 4.781, 19.543], [6.234, 4.723, 15.516], [1.608, 1.237, 22.136], [3.336, 6.114, 18.052], [5.109, 6.487, 22.139], [5.108, 10.366, 23.612], [8.607, 1.238, 22.139], [6.858, 5.071, 21.656], [1.495, 3.7, 16.203], [3.41, 11.158, 19.38], [1.607, 10.367, 23.61], [0.446, 3.311, 19.023], [5.503, 3.908, 19.615], [3.359, 10.321, 21.654], [10.359, 3.822, 23.24], [0.49, 8.329, 15.507], [1.608, 6.487, 22.139], [1.608, 7.926, 23.664], [2.334, 8.241, 14.478], [1.607, 6.868, 12.821], [7.187, 1.64, 17.813], [4.869, 0.354, 14.038], [5.983, 3.748, 13.415], [7.085, 7.468, 18.099], [10.44, 9.98, 14.433], [6.064, 9.807, 12.816], [6.235, 9.359, 19.032], [3.062, 2.239, 14.632], [3.396, 6.549, 15.842], [8.081, 5.449, 15.131], [6.988, 8.259, 15.82], [5.836, 9.773, 16.915], [8.24, 4.06, 19.494], [0.197, 11.295, 17.69], [5.048, 1.963, 12.647], [2.608, 10.498, 13.536], [4.942, 1.193, 16.02], [1.811, 7.934, 16.96]]}, "notes_on_the_results": {"known_limit": "Where our DFT code holds a lanthanide's 4f shell in the core, it uses pslibrary's PAW files with an added f projector. That projector was set by agreement with VASP, so a repeat in VASP isn't wholly independent. "}, "run_times": ["melt and quench of 2 cells with the learned potential PET-MAD, 64 runs (163 atoms): 2,876 to 5,284 s each on 4 vCPUs (AMD EPYC, Intel Xeon).", "r²SCAN relaxation in our DFT code, 128 runs (163 atoms): 132 to 1,214 s each on 16 vCPUs (AMD EPYC, Intel Xeon).", "HSE06 single point in our DFT code, 4 runs (163 atoms): 536 to 1,090 s each on 16 vCPUs (AMD EPYC, Intel Xeon)."]}